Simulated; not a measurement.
{"formula": "AuHf4N3", "space_group": "P6_3/mmc", "property": "Bader charges", "method": {"name": "r²SCAN, with Bader's analysis of the density", "program": "our DFT code", "known_error": "In our tests on over 100 crystals, our DFT code's and VASP's mean charges of an element differed by 0.01 e in the median, and by about 0.3 e at most, in perchlorates, where our DFT code's match a calculation with all the electrons."}, "notes": ["Sites are numbered by element in the order of the structure's list, and are given only where an element's atoms differ by 0.05 e or more.", "A Bader charge is not an oxidation state: in a salt it's usually smaller, and in an alloy it also counts how the atoms share the space.", "Our own script averages the atoms' charges, and gives any maximum of the density on a bond between two like atoms of a non-metal or metalloid to those atoms.", "Electrons between the atoms, as in an electride, count as an atom's unless the density has a maximum there.", "The values leave out spin–orbit coupling."], "structure": {"cell": {"a": 3.223, "c": 24.354}, "sites": [["Au", "2c", "1/3", "2/3", 0.25], ["Hf", "4e", 0, 0, 0.1584], ["Hf", "4f", "1/3", "2/3", 0.0549], ["N", "2a", 0, 0, 0], ["N", "4f", "1/3", "2/3", 0.6064]], "relaxed_in": "r²SCAN", "starting_structure": "a calculated one from the Open Quantum Materials Database"}, "values": {"mean_charges_e": {"Au": -1.5, "Hf": 1.89, "N": -2.02}, "charges_of_unlike_sites_e": {"Hf1": 1.74, "Hf2": 2.04}, "mean_basin_volumes_Å3": {"Au": 24.9, "Hf": 12.1, "N": 12.1}}, "ground_state": {"method": "r²SCAN", "program": "our DFT code", "energy_above_hull_meV_per_atom": 67, "magnetic_order": "none"}, "run_times": {"this_property": ["Our DFT code, r²SCAN single point with Bader charges (16 atoms, 450 k-points): 1.7 min on 4 vCPUs (Intel Xeon)."]}}